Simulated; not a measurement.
{"formula": "Sc4Ir7Ge6", "space_group": "Im-3m", "property": "phonon spectrum", "method": {"name": "harmonic phonons by finite displacements in r²SCAN", "program": "The DFT code for the forces and phonopy 4.13 for the interpolation, with our own scripts for the force constants and sums", "known_error": "In our tests on crystals that r²SCAN makes metals without moments, the entropy at 298 K was typically 2% from the measured one and at worst 13% too low (13 crystals), the highest optical frequency at Γ, without any longitudinal shift, typically 4% and at worst 14% (14), and the zone's boundary wasn't tested."}, "notes": ["The force constants are from frozen waves at 3 distinct wavevectors, on a superlattice that is at least 14 Å across.", "The electrons are smeared by 0.15 eV, which weakens any anomaly that comes from the Fermi surface.", "The sums over the modes are given whether or not the crystal survives to each temperature, and leave out anharmonicity, thermal expansion and the electrons' part.", "The k-points can move a metal's low modes far: in our tests a denser mesh raised one by half in one metal, and made a large imaginary one real in another.", "An instability that the Fermi surface causes between the calculated wavevectors could be missed, as could a weak one to a uniform strain.", "The Debye temperature is that of a Debye spectrum with the same mean frequency, and can lie far from the usual one, which rests on the sound waves.", "The dispersion's lines are in the reciprocal axes of the conventional cell, and run from Γ up to the wave that doubles the primitive cell. A point with * is interpolated, which is least sure for the lowest branches, and can make a real mode imaginary.", "The values leave out spin–orbit coupling."], "values": {"has_imaginary_modes": false, "highest_frequency_cm-1": 288, "optical_frequencies_at_gamma_cm-1": [62, 62, 62, 103, 103, 103, 116, 116, 116, 125, 125, 125, 135, 135, 135, 137, 142, 146, 146, 146, 157, 157, 161, 161, 161, 195, 195, 195, 195, 195, 195, 212, 212, 212, 215, 215, 233, 233, 233, 262, 262, 262, 264, 264, 268, 268, 268, 270], "frequencies_at_zone_boundary_cm-1": {"N": [58, 69, 75, 77, 84, 93, 100, 102, 106, 108, 110, 110, 112, 117, 120, 121, 127, 129, 130, 131, 135, 140, 145, 149, 157, 157, 167, 174, 176, 178, 186, 200, 203, 203, 221, 225, 230, 230, 235, 237, 240, 240, 243, 247, 248, 253, 259, 260, 264, 269, 278], "H": [83, 83, 83, 87, 87, 87, 88, 88, 88, 95, 95, 95, 117, 117, 117, 120, 126, 126, 132, 132, 132, 138, 138, 138, 144, 144, 144, 179, 179, 179, 204, 216, 216, 216, 232, 232, 232, 236, 236, 236, 240, 240, 240, 242, 242, 250, 250, 250, 250, 250, 288]}, "dispersion_cm-1": {"(ζ, 0, 0)": {"ζ = 0": [0, 0, 0, 62, 62, 62, 103, 103, 103, 116, 116, 116, 125, 125, 125, 135, 135, 135, 137, 142, 146, 146, 146, 157, 157, 161, 161, 161, 195, 195, 195, 195, 195, 195, 212, 212, 212, 215, 215, 233, 233, 233, 262, 262, 262, 264, 264, 268, 268, 268, 270], "ζ = 1/2*": [56, 56, 68, 68, 94, 97, 99, 100, 103, 103, 109, 116, 116, 118, 118, 118, 132, 133, 133, 133, 138, 138, 140, 146, 153, 153, 167, 169, 175, 175, 190, 194, 214, 214, 218, 227, 228, 228, 231, 235, 235, 238, 251, 251, 251, 255, 256, 256, 258, 267, 282], "ζ = 1": [83, 83, 83, 87, 87, 87, 88, 88, 88, 95, 95, 95, 117, 117, 117, 120, 126, 126, 132, 132, 132, 138, 138, 138, 144, 144, 144, 179, 179, 179, 204, 216, 216, 216, 232, 232, 232, 236, 236, 236, 240, 240, 240, 242, 242, 250, 250, 250, 250, 250, 288]}, "(ζ, ζ, 0)": {"ζ = 0": [0, 0, 0, 62, 62, 62, 103, 103, 103, 116, 116, 116, 125, 125, 125, 135, 135, 135, 137, 142, 146, 146, 146, 157, 157, 161, 161, 161, 195, 195, 195, 195, 195, 195, 212, 212, 212, 215, 215, 233, 233, 233, 262, 262, 262, 264, 264, 268, 268, 268, 270], "ζ = 1/4*": [41, 43, 65, 66, 71, 86, 102, 103, 104, 107, 111, 116, 118, 121, 124, 125, 128, 130, 132, 139, 143, 148, 149, 150, 154, 154, 167, 173, 179, 185, 187, 192, 201, 203, 215, 218, 225, 226, 231, 231, 232, 234, 255, 255, 257, 261, 261, 263, 267, 268, 274], "ζ = 1/2": [58, 69, 75, 77, 84, 93, 100, 102, 106, 108, 110, 110, 112, 117, 120, 121, 127, 129, 130, 131, 135, 140, 145, 149, 157, 157, 167, 174, 176, 178, 186, 200, 203, 203, 221, 225, 230, 230, 235, 237, 240, 240, 243, 247, 248, 253, 259, 260, 264, 269, 278]}, "(ζ, ζ, ζ)": {"ζ = 0": [0, 0, 0, 62, 62, 62, 103, 103, 103, 116, 116, 116, 125, 125, 125, 135, 135, 135, 137, 142, 146, 146, 146, 157, 157, 161, 161, 161, 195, 195, 195, 195, 195, 195, 212, 212, 212, 215, 215, 233, 233, 233, 262, 262, 262, 264, 264, 268, 268, 268, 270], "ζ = 1/2*": [78, 78, 78, 87, 87, 87, 87, 87, 89, 89, 89, 102, 116, 116, 129, 129, 129, 132, 135, 135, 135, 149, 149, 149, 152, 159, 159, 159, 199, 199, 211, 211, 211, 212, 212, 212, 214, 214, 214, 230, 230, 246, 246, 246, 261, 261, 261, 267, 267, 267, 269], "ζ = 1": [83, 83, 83, 87, 87, 87, 88, 88, 88, 95, 95, 95, 117, 117, 117, 120, 126, 126, 132, 132, 132, 138, 138, 138, 144, 144, 144, 179, 179, 179, 204, 216, 216, 216, 232, 232, 232, 236, 236, 236, 240, 240, 240, 242, 242, 250, 250, 250, 250, 250, 288]}}, "density_of_states": {"bin_width_cm-1": 20, "percent_of_modes": [0, 0, 1, 6, 7, 14, 13, 9, 6, 5, 6, 13, 12, 6, 1]}, "mean_frequency_cm-1": 169, "mean_frequency_by_element_cm-1": {"Sc": 181, "Ir": 130, "Ge": 206}, "debye_temperature_of_the_mean_frequency_K": 324, "widest_gap_cm-1": 0, "zero_point_energy_meV_per_atom": 31.4, "vibrational_free_energy_meV_per_atom": {"50 K": 31, "100 K": 28, "200 K": 9, "298 K": -20, "600 K": -152, "1000 K": -387}, "vibrational_entropy_J_per_K_mol_atoms": {"50 K": 2.9, "100 K": 10.6, "200 K": 23.8, "298 K": 32.9, "600 K": 49.8, "1000 K": 62.4}, "isochoric_heat_capacity_J_per_K_mol_atoms": {"50 K": 6.7, "100 K": 15.6, "200 K": 21.8, "298 K": 23.4, "600 K": 24.6, "1000 K": 24.8}, "isochoric_specific_heat_at_298_K_J_per_g_K": 0.203, "mean_on_site_force_constant_N_per_m": {"Sc": 96, "Ir": 217, "Ge": 196}, "rms_displacement_along_one_axis_at_298_K_Å": {"Sc": 0.093, "Ir": 0.058, "Ge": 0.064}, "rms_displacement_along_one_axis_at_0_K_Å": {"Sc": 0.049, "Ir": 0.028, "Ge": 0.036}}, "structure": {"cell": {"a": 8.147}, "sites": [["Sc", "8c", 0.25, 0.25, 0.25], ["Ir", "2a", 0, 0, 0], ["Ir", "12d", 0.25, 0, 0.5], ["Ge", "12e", 0.3131, 0, 0]], "relaxed_in": "r²SCAN", "starting_structure": "a calculated one from the Materials Project"}, "ground_state": {"method": "r²SCAN", "program": "dft", "energy_above_hull_meV_per_atom": 0, "magnetic_order": "none"}, "notes_on_the_results": {"notes": ["The zone's boundary is listed only where a wave doubles the cell. The softest mode there has 44% of its kinetic energy on Ir, 30% on Sc and 26% on Ge. Sc moves furthest.", "The spectrum has no gap wider than 6 cm⁻¹."]}, "run_times": {"this_property": ["r²SCAN single point (17 atoms, 432 k-points): 24 s on 4 vCPUs (AMD EPYC).", "r²SCAN single point, 18 runs: from 55 s (17 atoms, 432 k-points) to 3.0 min (34 atoms, 216 k-points) on 16 vCPUs, summing to 40 min.", "phonopy, phonon spectrum and thermal properties from given force constants (17 atoms): 1 s on 4 vCPUs (AMD EPYC).", "phonopy, phonon density of states from given force constants (17 atoms): 1 s on 4 vCPUs (AMD EPYC).", "phonopy, phonon dispersion from given force constants (17 atoms): 2 s on 4 vCPUs (AMD EPYC).", "Together these used 11 vCPU-hours."]}}